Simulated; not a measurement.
{"formula": "YSnF7", "space_group": "P2_1", "property": "electric field gradients and quadrupole couplings", "method": {"name": "r²SCAN", "program": "dft", "known_error": "In our tests on 74 crystals, 83 quadrupole couplings of various elements lay typically 10% from the measured ones, and within 25% four times in five, though small ones can be far off."}, "notes": ["The gradients are for atoms at rest. Vzz is the tensor's principal value of largest size. A site's number counts its element's sites in the structure's order.", "Spin–orbit coupling is left out, which can move the gradients at and beside Sn. In our tests it moved some heavy elements' by next to nothing, and Bi's in Bi₂Se₃ by over half.", "The remaining notes are on the crystal's structure and ground state.", "A real form can lie above another if it is made at high pressure or temperature. DFT can also misrank two forms, as r²SCAN puts rutile above anatase, and hcp Co above bcc.", "The gap of a halide in r²SCAN is typically 25 to 35% too narrow, by our tests."], "caution": "Some of these results are doubtful; see the notes after them.", "structure": {"cell": {"a": 5.962, "b": 5.676, "c": 8.132, "beta": 102.7}, "sites": [["Y", "2a", 0.1565, 0, 0.1882], ["Sn", "2a", 0.3121, 0.0086, 0.7257], ["F", "2a", 0.0395, 0.7011, 0.0199], ["F", "2a", 0.0534, 0.7873, 0.7064], ["F", "2a", 0.1092, 0.2877, 0.7086], ["F", "2a", 0.2657, 0.0018, 0.4796], ["F", "2a", 0.3693, 0.0091, 0.9731], ["F", "2a", 0.4331, 0.7316, 0.2678], ["F", "2a", 0.4561, 0.2548, 0.2595]], "relaxed_in": "r²SCAN", "starting_structure": "a calculated one from the Alexandria database"}, "values": {"sites": {"Y": {"Vzz_1e21_V_per_m2": 4.85, "asymmetry": 0.66}, "Sn": {"Vzz_1e21_V_per_m2": -2.44, "asymmetry": 0.81}, "F1": {"Vzz_1e21_V_per_m2": 5.51, "asymmetry": 0.53, "Vzz_axis": "towards a neighbouring Y"}, "F2": {"Vzz_1e21_V_per_m2": 13.3, "asymmetry": 0.13, "Vzz_axis": "towards a neighbouring Sn"}, "F3": {"Vzz_1e21_V_per_m2": 12.6, "asymmetry": 0.06, "Vzz_axis": "towards a neighbouring Sn"}, "F4": {"Vzz_1e21_V_per_m2": 14.0, "asymmetry": 0.02, "Vzz_axis": "towards a neighbouring Sn"}, "F5": {"Vzz_1e21_V_per_m2": 13.0, "asymmetry": 0.14, "Vzz_axis": "towards a neighbouring Sn"}, "F6": {"Vzz_1e21_V_per_m2": 12.7, "asymmetry": 0.09, "Vzz_axis": "towards a neighbouring Sn"}, "F7": {"Vzz_1e21_V_per_m2": 13.0, "asymmetry": 0.12, "Vzz_axis": "towards a neighbouring Sn"}}}, "ground_state": {"method": "r²SCAN", "program": "dft", "energy_above_hull_meV_per_atom": 8, "magnetic_order": "none"}, "notes_on_the_results": {"notes": ["By Löwdin's projections, F2's p orbital along the axis of Vzz holds 1.76 electrons, and the two across it 1.94 each on average; F4's p orbital along the axis of Vzz holds 1.75 electrons, and the two across it 1.94 each on average; F5's p orbital along the axis of Vzz holds 1.76 electrons, and the two across it 1.94 each on average. These counts move charge from anions to cations, so they compare only between sites with like neighbours, and to about 0.03 electron. In our tests an imbalance of under 0.2 electron followed the gradient poorly.", "Where the asymmetry is near 1, Vzz's sign and axis say little.", "The remaining notes are on the crystal's structure and ground state.", "The crystal lies 8 meV per atom above another structure of this formula, one from the Materials Project in space group P2_1/c."]}, "run_times": {"this_property": ["r²SCAN single point with electric field gradients (18 atoms, 160 k-points): 11 s on 16 vCPUs (AMD EPYC).", "r²SCAN single point (18 atoms, 160 k-points): 17 s on 16 vCPUs (AMD EPYC).", "Together these used 7.5 vCPU-minutes."]}}